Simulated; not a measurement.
{"formula": "Rb3NaAu2P2", "space_group": "Pm", "property": "refractive index and optical absorption", "method": {"name": "r²SCAN+rVV10 by independent particles, moved to HSE06's gap, without excitons, local fields, phonons or spin–orbit coupling", "program": "dft", "known_error": "In our tests on 54 crystals with direct gaps over 1.2 eV, it missed the refractive index measured below the gap by 3% on average, while Abbe numbers were about a quarter too high, and absorption near the edge was often only half the measured."}, "notes": ["If p, d or f levels of Au form a band edge, spin–orbit coupling mixes them, which can brighten a weak or forbidden transition, though not one that parity forbids, and can shrink the spread between polarisations.", "The onsets share the error of HSE06's gap. In our tests on 150 semiconductors to which it gave 1 to 4 eV, HSE06 missed the measured gap by 0.3 eV on average, and was up to about 1 eV too narrow in ionic ones."], "caution": "Some of these results are doubtful; see the notes after them.", "structure": {"cell": {"a": 6.268, "b": 6.107, "c": 6.187, "beta": 105.16}, "sites": [["Rb", "1a", 0, 0, 0], ["Rb", "1a", 0.3332, 0, 0.6475], ["Rb", "1b", 0.6435, 0.5, 0.9275], ["Na", "1b", 0.3402, 0.5, 0.3148], ["Au", "2c", 0.8066, 0.2481, 0.4559], ["P", "1a", 0.5537, 0, 0.2168], ["P", "1b", 0.0766, 0.5, 0.663]], "relaxed_in": "r²SCAN+rVV10", "starting_structure": "a calculated one from the Open Quantum Materials Database"}, "values": {"refractive_index_at_long_wavelengths": 2.67, "electronic_permittivity": 7.11, "refractive_index_at_589_nm": 3.5, "refractive_index_at_589_nm_by_polarisation": {"at 31° from a": 2.58, "at 46° from c": 3.63, "along b": 4.13}, "birefringence_at_long_wavelengths": 0.635, "birefringence_at_589_nm": 1.55, "abbe_number": null, "onset_of_direct_absorption_at_1_per_μm_eV": 1.59, "onset_above_band_gap_eV": 0.27, "onset_of_direct_absorption_at_10_per_μm_eV": 2.17, "direct_absorption_at_589_nm_per_μm": 6.6, "efficiency_of_an_ideal_solar_cell_0.5_μm_thick_by_direct_absorption_percent": 25.2}, "ground_state": {"method": "r²SCAN+rVV10", "program": "dft", "energy_above_hull_meV_per_atom": 36, "magnetic_order": "none"}, "notes_on_the_results": {"notes": ["Every transition is moved up by 0.34 eV, which makes the least direct gap 1.41 eV, as in HSE06. The band gap in HSE06 is 1.33 eV, and without phonons nothing is absorbed between the two.", "The transition across r²SCAN+rVV10's least direct gap, at Γ, is weak: its Kane energy 2|p|²/m is 0.23 eV, as a mean over polarisations. The first transition at that point whose mean Kane energy is 1 eV or more lies 0.59 eV higher.", "Some polarisation reaches 1 per μm at 1.45 eV, and at 1.78 eV all of them do, a spread of 0.33 eV. The first polarisation lies at 35° from a and the last at 30° from c, 70° apart.", "Up to 8 eV, the mean ε₂, smoothed by 0.1 eV, has peaks of 9.0 at 2.7 eV and 8.6 at 3.6 eV.", "Light of 589 nm lies above the direct gap, so the index there is the real part of a complex one, which we haven't tested and which can change fast with the wavelength. The mean index rises by 0.2498 from 656 to 486 nm, for an Abbe number of 10.1, which doesn't count, since the crystal absorbs at or near those wavelengths.", "Sunlight (AM1.5G) offers 35.3 mA/cm² above the band gap of 1.33 eV, of which a film 500 nm thick on a mirror, with no reflection at its front, absorbs 26.7 by direct transitions. With only the radiative loss of a perfect absorber with that gap, a film's efficiency would be 25.2%.", "Spin–orbit coupling, which is left out, narrows the least direct gap by 0.06 eV, and may move the onsets by as much.", "The remaining notes are on the crystal's structure and ground state.", "At its size, the gap in r²SCAN+rVV10 is typically 20 to 40% too narrow, by our tests, and can be under half the real one."]}, "run_times": {"this_property": ["HSE06 single point with band energies (8 atoms, 72 k-points, bands at 5 k-points): 37 s on 16 vCPUs (AMD EPYC).", "r²SCAN+rVV10 single point with independent-particle optics (8 atoms, 80 k-points, 83 bands, k·p interpolation between the k-points): 27 s on 4 vCPUs (AMD EPYC).", "r²SCAN+rVV10 single point with independent-particle optics (8 atoms, 80 k-points, 1 k-point for the optics, 14 empty bands): 20 s on 4 vCPUs (AMD EPYC).", "Together these used 13 vCPU-minutes."]}}